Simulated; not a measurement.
{"formula": "Fr2CuCr4O14·2H2O", "space_group": "P-1", "property": "effective masses", "method": {"name": "r²SCAN+U without spin–orbit coupling or phonons, as the bare bands' conductivity masses, averaged over each edge's carriers at 300 K", "program": "The DFT code and BoltzTraP2 26.3.1"}, "notes": ["A carrier's mass is the harmonic mean over directions.", "The distance to the next band is the least at one k-point, among the states within 0.1 eV of the edge.", "A density-of-states mass is that of one band with both spins which would hold as many carriers.", "The moments are held in their order, which a real crystal may have lost at 300 K. Another order, even of nearly the same energy, can halve or double a heavy mass.", "Values are capped at 50 mₑ. A heavier mass is only rough, and the interpolation's noise can make it far too light.", "These masses can depend strongly on the U, and with the same U two codes differed by a quarter in one of our tests. Real carriers in such a crystal may hop as small polarons, which are left out.", "Coordinates of k are in the reciprocal axes of the conventional cell.", "The remaining notes are on the crystal's structure and ground state.", "Nearly all the compounds of Fr from which the hull is built are copies of like elements' compounds, so a missing competing phase is likelier than usual.", "r²SCAN+U can choose the wrong magnetic order, or give one to a crystal that really has none."], "caution": "Some of these results are doubtful; see the notes after them.", "values": {"electron_mass_mₑ": "over 50", "electron_masses_by_direction_mₑ": {"at 5° from c": 25, "at 18° from [110]": "over 50", "at 19° from [1−10]": "over 50"}, "electron_density_of_states_mass_mₑ": 12, "effective_density_of_conduction_states_at_300_K_per_cm3": 1.1e+21, "conduction_bottom_at": "zone-boundary point k = (0, 0, 0.5)", "distance_to_the_next_conduction_band_of_its_spin_eV": 0.59, "distance_to_the_conduction_bottom_of_the_other_spin_eV": 0.62, "hole_mass_mₑ": "over 50", "hole_masses_by_direction_mₑ": {"along b": 20, "at 9° from c": "over 50", "at 8° from the normal to the bc plane": "over 50"}, "hole_density_of_states_mass_mₑ": 11, "effective_density_of_valence_states_at_300_K_per_cm3": 9.6e+20, "valence_top_at": "zone-boundary point k = (0, 0.5, −0.5)", "distance_to_the_next_valence_band_of_its_spin_eV": 0.61, "distance_to_the_valence_top_of_the_other_spin_eV": 0.28}, "structure": {"cell": {"a": 7.616, "b": 7.788, "c": 7.904, "alpha": 93.44, "beta": 117.81, "gamma": 97.68}, "sites": [["Fr", "2i", 0.2744, 0.6726, 0.7524], ["Cu", "1a", 0, 0, 0], ["Cr", "2i", 0.2523, 0.1594, 0.4733], ["Cr", "2i", 0.2943, 0.643, 0.2482], ["O", "2i", 0.094, 0.146, 0.2405], ["O", "2i", 0.1174, 0.5738, 0.2953], ["O", "2i", 0.1542, 0.2373, 0.5963], ["O", "2i", 0.1824, 0.1614, 0.9455], ["O", "2i", 0.2483, 0.8096, 0.1344], ["O", "2i", 0.3009, 0.9735, 0.529], ["O", "2i", 0.3217, 0.4909, 0.1172], ["O", "2i", 0.4776, 0.2994, 0.529], ["H", "2i", 0.2146, 0.2818, 0.0129], ["H", "2i", 0.142, 0.1746, 0.8102]], "relaxed_in": "r²SCAN+U (U = 1 eV on Cr)", "starting_structure": "a guess, made by putting other elements into another crystal's structure, with its cell estimated from like compounds, by learned potentials and a fit to DFT's volumes"}, "ground_state": {"method": "r²SCAN+U", "program": "dft", "energy_above_hull_meV_per_atom": 0, "magnetic_order": "ferromagnetic", "kind_of_order_is_decided_in_this_method": false}, "notes_on_the_results": {"notes": ["Electrons, whose edge lies at the zone-boundary point k = (0, 0, 0.5): 24.8 mₑ at 5° from c, 160 at 18° from [110] and 680 at 19° from [1−10], with a harmonic mean of 63. Their density-of-states mass, that of one band with both spins which would hold as many carriers as all their valleys do, is 12.3 mₑ. At the edge's own wavevector, the next band of its spin lies 0.67 eV higher. Among the states within 0.1 eV of the edge, that vertical distance falls to about 0.59 eV. The other spin's edge lies about 0.62 eV higher.", "Holes, whose edge lies at the zone-boundary point k = (0, 0.5, −0.5): 20.2 mₑ along b, 130 at 9° from c and 700 at 8° from the normal to the bc plane, with a harmonic mean of 51. Their density-of-states mass, that of one band with both spins which would hold as many carriers as all their valleys do, is 11.4 mₑ. At the edge's own wavevector, the next band of its spin lies 0.68 eV lower. Among the states within 0.1 eV of the edge, that vertical distance falls to about 0.61 eV. The other spin's edge lies about 0.28 eV lower.", "HSE06 puts the conduction bottom at zone-boundary point k = (0, 0.5, −0.5), so the electrons' masses may differ from these.", "The gap of these bands, 1.59 eV, is well under HSE06's, 3.81, but HSE06 can overstate the gaps of such compounds, so either may be the nearer.", "The remaining notes are on the crystal's structure and ground state.", "The crystal's relaxation moved far from the starting structure.", "The magnetic order is undecided, since the lowest states are too close to rank with confidence. The spins lie 7.6 Å or more apart and hardly couple, so they would be paramagnetic at all but the lowest temperatures.", "The crystal has moments on Cu, which has no U, and in our tests on such compounds the gap in r²SCAN+U was typically a third of HSE06's."], "on_the_method": {"known_error": "We have no test on magnets or on bands as narrow as its electrons' and holes', whose masses depend strongly on the functional and the U, and whose real carriers often hop as small polarons."}}, "run_times": {"this_property": ["r²SCAN+U single point with band energies, 4 runs (27 atoms, 120 k-points, spin-polarised): from 2.4 min (bands at 40 k-points) to 6.4 min (bands at 320 k-points) on 16 vCPUs (Intel Xeon), summing to 14 min.", "BoltzTraP2, band interpolation and Boltzmann transport (27 atoms, 3 bands, 71 irreducible k-points): 3 s on 4 vCPUs (AMD EPYC).", "Together these used 3.7 vCPU-hours."]}}